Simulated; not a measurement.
{"formula": "Rb5Np2F12", "space_group": "C2/m", "property": "band gap", "method": {"name": "HSE06, without phonons or spin–orbit coupling", "program": "dft", "known_error": "We have no test on such magnets, and in our tests on four magnetic dioxides of actinides HSE06 missed the measured gap by 0.3 eV on average."}, "notes": ["HSE06 with spin–orbit coupling isn't set up here for magnets.", "Spin–orbit coupling, which is left out, splits a partly filled f shell, and may change this gap markedly.", "Coordinates of k are in the reciprocal axes of the conventional cell.", "The remaining notes are on the crystal's structure and ground state.", "A partly filled 5f shell has several states in r²SCAN, and a calculation can end in one that is up to 0.1 eV per atom above the lowest, with another gap and another ranking of the magnetic orders.", "The ground state's moments on neptunium are the spins alone, without the orbital moments that spin–orbit coupling brings. The real moments on neptunium, and their order, may be quite different, or they may vanish.", "The ground state's two gaps alone don't show whether spin–orbit coupling has inverted the bands.", "r²SCAN can give a metal moments that are too large, or that the real one lacks, and can choose the wrong order."], "caution": "The crystal's structure or ground state is in some doubt; see the notes after the results.", "structure": {"cell": {"a": 14.01, "b": 8.172, "c": 6.812, "beta": 98.13}, "sites": [["Rb", "2a", 0, 0, 0], ["Rb", "4i", 0.2388, 0, 0.4912], ["Rb", "4i", 0.3614, 0, 0.9871], ["Np", "4h", 0, 0.2531, 0.5], ["F", "4i", 0.0649, 0, 0.6442], ["F", "4i", 0.4751, 0, 0.6772], ["F", "8j", 0.103, 0.2072, 0.2721], ["F", "8j", 0.1435, 0.2993, 0.6938]], "relaxed_in": "r²SCAN", "starting_structure": "a calculated one from the Alexandria database"}, "values": {"band_gap_eV": 0.3, "gap_type": "direct", "valence_top_at": "zone-boundary point k = (0.5, 0.5, 0)", "conduction_bottom_at": "zone-boundary point k = (0.5, 0.5, 0)", "least_direct_gap_eV": 0.3, "band_gap_with_spin_orbit_eV": null}, "ground_state": {"method": "r²SCAN", "program": "dft", "energy_above_hull_meV_per_atom": 37, "band_gap_eV": 0.0, "band_gap_with_spin_orbit_eV": 0.05, "magnetic_order": "ferromagnetic", "kind_of_order_is_decided_in_this_method": false}, "notes_on_the_results": {"notes": ["Both edges belong to the majority spin.", "The remaining notes are on the crystal's structure and ground state.", "The magnetic order is undecided, since the lowest states are too close to rank with confidence.", "A distortion to a lower symmetry shifts atoms by up to 0.02 Å, which is averaged out in the structure that is given.", "r²SCAN puts the filled 5f levels of neptunium too high and the empty ones too low, which can close a gap, and then makes its magnetic order unreliable. Such salts are usually insulators, so the real crystal may well have a gap."]}, "run_times": {"this_property": ["HSE06 single point with band energies, 3 runs (19 atoms, 48 k-points, spin-polarised): from 14 min (bands at 6 k-points) to 15 min (bands at 7 k-points) on 32 vCPUs (Intel Xeon), summing to 44 min.", "PBEsol+U single point, 2 runs (19 atoms, 8 k-points, spin-polarised): 28 to 83 s each on 4 vCPUs (Intel Xeon).", "PBEsol+U search for the lowest filling of the orbitals (19 atoms, 8 k-points, spin-polarised, light settings): 2.1 min on 4 vCPUs (Intel Xeon).", "Together these used 24 vCPU-hours."]}}